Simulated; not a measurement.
{"formula": "CdZn4S5", "space_group": "P3m1", "property": "point defect", "of": {"defect": "interstitial Zn"}, "method": {"name": "r²SCAN supercell at one k-point, searched from several starting structures in PBEsol, corrected for its size, and set against HSE06's band edges", "program": "VASP 6.6.1, with our DFT code for the band edges and the permittivity, and pydefect 0.10.1 for the correction"}, "notes": ["Charges from +2 to 0 were calculated, in a supercell of 180 atoms whose images lie 11.6 Å apart. There, at one mean-value k-point, away from Γ, VASP relaxed eight defect structures with PBEsol, and then, with r²SCAN, the best at each charge that the defect held. A relaxation stops, often at its first step in the second functional, once it is predicted to gain under 4 meV more in the first or 8 meV in the second, and that gain is counted. One that runs out of steps may have up to 50 meV left. The size correction (after Kumagai and Oba) uses a static permittivity of 8.5 to 8.8 by axis.", "The remaining notes are on the crystal's structure and ground state.", "The gap in r²SCAN is typically 20 to 30% too narrow, by our tests."], "caution": "Some of these results are doubtful; see the notes after them.", "values": {"host_band_gap_eV": 2.56, "stable_charges": [2, 1, 0], "further_charges_may_be_stable": true, "transition_levels": [{"charges": "+2/+1", "above_valence_band_eV": 1.57, "below_conduction_band_eV": 1.0}, {"charges": "+1/0", "above_valence_band_eV": 1.77, "below_conduction_band_eV": 0.8}], "formation_energy_with_fermi_level_at_valence_band_top_eV": {"+2": -0.34, "+1": 1.23, "0": 3.0}, "formation_energy_with_fermi_level_in_mid_gap_eV": 2.22, "growth_for_these_energies": {"favours_the_defect": "most", "chemical_potentials_from_elements_at_0_K_eV": {"Zn": -0.34}, "in_equilibrium_with": ["the phases into which the crystal would decompose, in its place", "elemental Cd", "solid CdS from the Materials Project", "solid ZnS from the Materials Project"]}, "opposite_growth": {"chemical_potentials_from_elements_at_0_K_eV": {"Zn": -1.96}, "in_equilibrium_with": ["the phases into which the crystal would decompose, in its place", "elemental S", "solid ZnS from the Materials Project"], "adds_to_formation_energy_eV": 1.62}, "unpaired_electrons": {"+2": 0, "+1": 1, "0": 0}, "capture_of_a_carrier": {"charge_before": 1, "captures": "hole", "zero_phonon_line_eV": 1.57, "relaxation_energy_eV": 0.41, "mean_phonon_energy_meV": null, "huang_rhys_factor": null, "classical_barrier_to_nonradiative_capture_eV": null, "emission_peak_if_radiative_eV": 1.15, "emission_width_at_300_K_eV": 0.37}}, "structure": {"cell": {"a": 3.864, "c": 31.972}, "sites": [["Cd", "1a", 0, 0, 0], ["Cd", "1a", 0, 0, 0.2094], ["Zn", "1a", 0, 0, 0.4092], ["Zn", "1a", 0, 0, 0.6029], ["Zn", "1a", 0, 0, 0.7966], ["Zn", "1b", "1/3", "2/3", 0.1027], ["Zn", "1b", "1/3", "2/3", 0.3123], ["Zn", "1b", "1/3", "2/3", 0.506], ["Zn", "1b", "1/3", "2/3", 0.6998], ["Zn", "1b", "1/3", "2/3", 0.8932], ["S", "1a", 0, 0, 0.0791], ["S", "1a", 0, 0, 0.2885], ["S", "1a", 0, 0, 0.4822], ["S", "1a", 0, 0, 0.676], ["S", "1a", 0, 0, 0.8697], ["S", "1b", "1/3", "2/3", 0.1754], ["S", "1b", "1/3", "2/3", 0.3854], ["S", "1b", "1/3", "2/3", 0.5791], ["S", "1b", "1/3", "2/3", 0.7728], ["S", "1b", "1/3", "2/3", 0.9659]], "relaxed_in": "r²SCAN", "starting_structure": "a calculated one from the Materials Project"}, "ground_state": {"method": "r²SCAN", "program": "our DFT code", "energy_above_hull_meV_per_atom": 23, "magnetic_order": "none"}, "notes_on_the_results": {"notes": ["Aligned by the mean electrostatic potential, HSE06's valence-band top lies 0.41 eV below r²SCAN's, and its conduction-band bottom 0.21 eV above r²SCAN's, whose gap is 1.95 eV with the supercell's settings. Unless it is said below, a deep level stays put while those edges move, so its depth changes by that edge's shift.", "At a charge of +2, it has 4 S at 2.25 to 2.36 Å and 1 Cd at 2.58 Å. At a charge of +1, with one unpaired electron and 42% of the atoms' spin on one Zn, it has 3 S at 2.43 Å and 3 Zn at 2.72 Å. At a charge of 0, it has 3 S at 2.60 Å, 3 Cd at 2.68 Å and 3 Zn at 2.98 Å.", "These energies put the crystal 23 meV per atom above its competing phases of other formulas, which is within the functional's error, so it is taken as level with them, which narrows the chemical potentials' range or fixes them. From its element at 0 K, whatever else that would form, it costs 0.34 eV less.", "At a charge of +1 the defect can capture a hole from the valence-band top, which frees 1.57 eV. The atoms then rearrange, by 19.3 amu^½ Å in mass-weighted distance, and give 0.41 eV to phonons, so the emission peaks at 1.15 eV. Of that relaxation, 0.04 eV is the correction for the cell's size, mostly for the ions' polarisation beyond it. The motion and its forces are only those within the cell. An atom moves by 1.5 Å or more, so that distance is too long if a like site lies nearer. By the forces that set off that motion, the phonons' mean energy is 34 meV, and so the Huang–Rhys factor is 12. That makes the band 0.28 eV wide at half its height in the cold, and 0.37 eV at 300 K. The two states' parabolas cross 0.80 eV up, which is the classical barrier to capture without light. Any error in HSE06's gap passes into these energies. One pair of parabolas doesn't describe so long a move, so the phonons' energy, the Huang–Rhys factor and the barrier can't be trusted. In our tests in GaN, this method's emission peaks were 0.15 to 0.9 eV too low.", "No run was made at a negative charge, since the search stops where PBEsol shows no level of the defect's own for more electrons, so such a state isn't ruled out.", "With the Fermi level less than 0.17 eV above the valence-band top its energy is below zero, so it would form until it had pushed the Fermi level back.", "The charge +1 is stable by only 0.10 eV, which is within this method's error, so it may not be stable at all. Each charge's spin was chosen at a k-point that splits degenerate levels, and in PBEsol unless another came close there, so a higher one may be the true one. Only its likeliest places were calculated, so a lower one may have been missed. Only the nearest neighbours are listed, so longer bonds may be left out. HSE06 often makes so wide a gap too narrow, by a few tenths of an eV or, in the widest, by over 2 eV, so levels may lie further from one edge or both than is given, and one just inside the true gap may be missed. The edges' error also passes into the formation energies of charged states, and of those with a shallow or localised carrier."], "on_the_method": {"known_error": "This sort of defect wasn't checked systematically, but donors' levels deeper than 0.1 eV were 0.4 eV from measured ones on average, and anion vacancies' 0.6 eV; formation energies were 0.5 eV off for Schottky and Frenkel pairs, nearly all in halides, and a like calculation of neutral oxygen vacancies was 0.8 eV off."}}, "run_times": {"this_property": ["Our DFT code, r²SCAN single point (20 atoms, 36 k-points): 11 s on 4 vCPUs (Intel Xeon 6975P-C).", "Our DFT code, HSE06 single point (20 atoms, 36 k-points): 73 s on 16 vCPUs (AMD EPYC).", "Our DFT code, r²SCAN single point with band energies (20 atoms, 64 k-points, bands at 4 k-points): 19 s on 4 vCPUs (AMD EPYC).", "Our DFT code, r²SCAN DFPT Γ-point phonons, permittivity and Born charges with their ground state (20 atoms, 49 k-points, further k-points of its own for the field's response): 2.2 min on 16 vCPUs (AMD EPYC).", "pydefect, finite-size charge corrections, 10 runs: 3 to 5 s each on 4 vCPUs, summing to 37 s.", "Its runs, timed or not, include those on the perfect crystal, and any on an element, but not those behind its hull of competing phases."]}}